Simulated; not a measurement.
{"formula": "Cs2TlIrI6", "space_group": "Fm-3m", "property": "relaxed structure and formation energy", "method": {"name": "r²SCAN+rVV10", "program": "our DFT code"}, "notes": ["A learned potential took the relaxation's first steps, and DFT finished it. No distortion of lower symmetry was looked for, except any that an order of spins or orbitals brings, so the crystal may be unstable against one.", "The values with spin–orbit coupling rest on a further run, with no atom moved. All the others leave it out. In our tests on six compounds, our DFT code and VASP differed by 0.01 eV per atom on average in the coupling's effect on the formation energy.", "The hull is built from a list of measured and predicted phases of these elements, in the same method. Most of those were relaxed by a learned potential and then loosely by DFT, which in a few left the potential's cell as it was.", "In our tests the cohesive energies of 22 transition metals missed by 0.4 eV per atom on average, and a compound carries its elements' errors in proportion.", "Without spin–orbit coupling, which lowers free atoms of Tl, Pb, Bi and Po, the cohesive energy is too high.", "The formation energy is relative to bcc Cs, hcp Tl, fcc Ir and solid I₂.", "Our list of phases has no other structure of this formula, so none was compared.", "In our tests on compounds of Rh, Ir, Pd, Pt or Au with oxygen or a halogen, the gap in r²SCAN+rVV10 was typically 30 to 50% narrower than HSE06's, which may itself be too wide.", "With spin–orbit coupling a gap in r²SCAN+rVV10 is usually too narrow, so it needn't be nearer the real one than the gap without."], "values": {"formation_energy_eV_per_atom": -0.904, "energy_above_hull_meV_per_atom": 41, "cohesive_energy_eV_per_atom": 2.93, "band_gap_eV": 1.54, "gap_is_direct": false, "least_direct_gap_eV": 1.69, "density_g_per_cm3": 5.73, "volume_Å3_per_atom": 41.25, "magnetic_order": "none", "formation_energy_with_spin_orbit_eV_per_atom": -0.875, "band_gap_with_spin_orbit_eV": 1.08, "least_direct_gap_with_spin_orbit_eV": 1.26, "dimensions_of_bonding": 3, "is_polar": false, "nearest_neighbours_Å": {"Ir–I": 2.68, "Tl–I": 3.22, "Cs–I": 4.19}, "neighbours": {"Cs": "12 I at 4.19 Å [CsI₁₂ cuboctahedron]", "Tl": "6 I at 3.22 Å [TlI₆ octahedron]", "Ir": "6 I at 2.68 Å [IrI₆ octahedron]", "I": "1 Ir at 2.68 Å, 1 Tl at 3.22 Å (Ir–I–Tl 180°) and 4 Cs at 4.19 Å"}, "lowest_mixture_of_other_formulas": [{"formula": "CsI", "space_group": "Pm-3m", "share_of_atoms": 0.4, "formation_energy_eV_per_atom": -1.802, "structure_is_from": "the Materials Project"}, {"formula": "IrI3", "space_group": "C2/m", "share_of_atoms": 0.4, "formation_energy_eV_per_atom": -0.197, "structure_is_from": "the Materials Project"}, {"formula": "TlI", "space_group": "Cmcm", "share_of_atoms": 0.2, "formation_energy_eV_per_atom": -0.724, "structure_is_from": "the Materials Project"}], "energy_above_that_mixture_meV_per_atom": 41}, "structure": {"cell": {"a": 11.817}, "sites": [["Cs", "8c", 0.25, 0.25, 0.25], ["Tl", "4a", 0, 0, 0], ["Ir", "4b", 0.5, 0.5, 0.5], ["I", "24e", 0.2728, 0, 0]], "relaxed_in": "r²SCAN+rVV10", "before_relaxation": {"source": "a calculated one from the Alexandria database", "space_group": "Fm-3m", "cell": {"a": 12.075}, "sites": [["Cs", "8c", 0.25, 0.25, 0.25], ["Tl", "4a", 0, 0, 0], ["Ir", "4b", 0.5, 0.5, 0.5], ["I", "24e", 0.2757, 0, 0]]}}, "notes_on_the_results": {"notes": ["Through its 6 I, Tl shares corners with 6 Ir. Through its 6 I, Ir shares corners with 6 Tl. That count leaves out Cs.", "No moments survive from a start with parallel spins.", "The band gap is indirect, from X to a point near k = (0.48, 0.48, 0). The least direct gap lies at a point near k = (0.52, 0.51, 0). Here k is in the reciprocal axes of the conventional cell."], "on_the_method": {"known_error": "On compounds with a large volume per atom in our tests, it missed measured formation enthalpies by 0.06 eV per atom and volumes by 1.7% on average. Its competing phases and elements may have used any of our builds. Put on one zero, their energies agreed within 0.13 meV per atom in nine of ten, but about one magnetic run in fifty ended in another state."}}, "run_times": {"relaxation_and_ground_state": ["The learned potential PET-MAD, first guess at the structure, which DFT may not use (10 atoms): 14 s on 4 vCPUs (Intel Xeon).", "Our DFT code, r²SCAN+rVV10 single point, 2 runs (10 atoms): 7 s (16 k-points) and 10 s (3×3×3 k-mesh, spin-polarised) on 4 vCPUs (Intel Xeon).", "Our DFT code, r²SCAN+rVV10 relaxation (10 atoms, 3×3×3 k-mesh, 6 steps): 17 s on 4 vCPUs (Intel Xeon).", "Our DFT code, r²SCAN+rVV10 relaxation (10 atoms, 5×5×5 k-mesh, 2 steps): 10 s on 16 vCPUs (Intel Xeon).", "Our DFT code, r²SCAN+rVV10 single point with band energies, 2 runs (10 atoms, 3×3×3 k-mesh): 12 s (bands at 22 k-points) and 14 s (bands at 15 k-points) on 4 vCPUs (Intel Xeon).", "Our DFT code, r²SCAN+rVV10 single point with band energies, 2 runs (10 atoms, 3×3×3 k-mesh): 11 s (bands at 46 k-points) and 12 s (bands at 37 k-points) on 16 vCPUs (Intel Xeon).", "Our DFT code, r²SCAN+rVV10+SOC single point with band energies, 2 runs (10 atoms, 16 k-points): 8 s (with a search for the band edges over many further k-points) and 12 s (bands at 10 k-points) on 16 vCPUs (Intel Xeon).", "Together these used 19 vCPU-minutes."]}}